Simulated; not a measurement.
{"formula": "MnPtGa", "space_group": "P6_3/mmc", "property": "orbital make-up of the electronic states", "method": {"name": "r²SCAN, with Löwdin's projections of the states", "program": "our DFT code", "known_error": "In our tests on 61 crystals, our DFT code and VASP agreed within 0.05 eV on a centre and 1 point on a share nine times in ten, but another choice of orbitals often changes a share by 10 to 60% of itself, and typically moves a centre by 0.1 eV, or by 0.3 for an early metal's d and 0.7 for a metal's p."}, "notes": ["Our DFT code projects the states on free atoms' orbitals, made orthogonal by Löwdin's method, and our own script averages over energy, so counts and shares are approximate.", "A shell's centre is the mean energy of the middle 80% of its filled states, over all its element's atoms, and its marks are the means around their 10% and 90% points. Its count includes its share of the bonds, so a formally empty shell has one too.", "Energies are from the Fermi level, and states are counted down to −12 eV, or −17 for Ga 4s and Ga 4p. A shell may have gaps between its marks, so its centre is a mean and needn't be a level. Weight in a distant band can pull a mark far out, and the centre too.", "Densities of states are of both spins, and are converged to about 5%, except beside narrow peaks and in dips. Those at the Fermi level are averaged over about 0.1 eV, so beside a steep edge they take in its tail.", "The rest of the states lies in shells that aren't named, such as most elements' outer s, or in no orbital, as between the atoms. Most metals' empty p shells aren't projected on, so their neighbours' counts and shares take in part of that weight.", "These states are calculated without spin–orbit coupling, which would split Pt 5d.", "The remaining notes are on the crystal's structure and ground state.", "r²SCAN can give a metal moments that are too large, or that the real one lacks, and can choose the wrong order.", "r²SCAN's large moments on Mn made several metals' volumes over 5% too large in our tests."], "structure": {"cell": {"a": 4.323, "c": 5.589}, "sites": [["Mn", "2a", 0, 0, 0], ["Pt", "2c", "1/3", "2/3", 0.25], ["Ga", "2d", "1/3", "2/3", 0.75]], "relaxed_in": "r²SCAN", "starting_structure": "a measured one from the Crystallography Open Database"}, "values": {"filled_shells": {"Mn 3d": {"electrons_per_atom": 5.5, "centre_eV": -3.28, "lower_mark_eV": -5.1, "upper_mark_eV": -1.5}, "Pt 5d": {"electrons_per_atom": 9.0, "centre_eV": -3.88, "lower_mark_eV": -5.7, "upper_mark_eV": -2.1}, "Ga 4s": {"electrons_per_atom": 1.3, "centre_eV": -7.47, "lower_mark_eV": -9.7, "upper_mark_eV": -2.2}, "Ga 4p": {"electrons_per_atom": 2.6, "centre_eV": -3.98, "lower_mark_eV": -7.3, "upper_mark_eV": -0.8}}, "states_at_the_fermi_level_per_eV_per_atom": 0.3, "mean_states_per_eV_per_atom_in_ranges_from_the_fermi_level": {"−1.5 to 0 eV": 0.4, "−0.3 to 0 eV": 0.32, "0 to 0.3 eV": 0.3, "0 to 1.5 eV": 0.43}, "shares_at_the_fermi_level_percent": {"Ga 4p": 33, "Mn 3d": 27, "Pt 5d": 21, "Ga 4s": 5, "the rest": 14}, "states_at_the_fermi_level_per_eV_per_atom_of_its_element": {"Mn 3d": 0.24, "Pt 5d": 0.19, "Ga 4s": 0.046, "Ga 4p": 0.29}}, "ground_state": {"method": "r²SCAN", "program": "our DFT code", "energy_above_hull_meV_per_atom": 0, "magnetic_order": "ferromagnetic"}, "notes_on_the_results": {"notes": ["Within 1.5 eV of the Fermi level the density of states, per eV and atom and averaged over about 0.1 eV, is highest (0.67) at +1.05 eV. It stays above half of that from +0.53 to +1.28 eV. Within 1.5 eV of the Fermi level it is lowest (0.30) at the Fermi level."]}, "run_times": {"this_property": ["Our DFT code, r²SCAN single point with density of states (6 atoms, 700 k-points, 3,888-point k-mesh for the density of states, spin-polarised): 26 s on 16 vCPUs (AMD EPYC)."]}}